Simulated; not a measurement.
{"formula": "Na2NpGeO6", "space_group": "P4_2/m", "property": "relaxed structure and formation energy", "method": {"name": "r²SCAN+U (U = 1 eV on Np)", "program": "dft", "known_error": "On 18 oxides and halides of Np and Pu in our tests, each left out of the fit of its elements' energies, it missed measured formation enthalpies by 0.04 eV per atom on average, but, partly against estimated enthalpies, it put some halides 0.05 to 0.27 too low."}, "notes": ["A learned potential took the relaxation's first steps, and DFT finished it. No distortion of lower symmetry was looked for, except any that an order of spins or orbitals brings, so the crystal may be unstable against one.", "The values with spin–orbit coupling rest on a further run, with no atom moved and the spins started along c. All the others leave it out.", "The hull is built from a list of measured and predicted phases of these elements, in the same method. Most of those were relaxed by a learned potential and then loosely by DFT, which in a few left the potential's cell as it was.", "The energies of the metals with a U, and of O₂, F₂ and Cl₂, each have a shift that is fitted to measured formation enthalpies.", "A label such as Na1 counts that element's sites, in the structure's order.", "The formation energy is relative to bcc Na, Np's fitted energy, diamond Ge and O₂'s fitted energy.", "Our list of phases has no other structure of this formula, so none was compared.", "The moments on neptunium are the spins alone, without the orbital moment, which opposes the spin and is usually as large or larger. The real moments on neptunium, and their order, may be quite different, or they may vanish.", "Neptunium has no stable isotope, so this crystal is radioactive.", "The formation energy isn't corrected for spin–orbit coupling.", "In our tests on NpO₂ and PuO₂, the gap in r²SCAN+U was 0.9 to 1.4 eV too narrow (against the measured gaps in McCleskey et al., J. Appl. Phys. 113, 013515, 2013).", "With spin–orbit coupling a gap in r²SCAN+U is usually too narrow, so it needn't be nearer the real one than the gap without.", "r²SCAN+U can choose the wrong magnetic order, or give one to a crystal that really has none."], "caution": "Some of these results are doubtful; see the notes after them.", "structure": {"cell": {"a": 5.36, "c": 9.605}, "sites": [["Na", "2c", 0, 0.5, 0], ["Na", "2e", 0, 0, 0.25], ["Np", "2d", 0, 0.5, 0.5], ["Ge", "2f", 0.5, 0.5, 0.25], ["O", "4j", 0.2027, 0.158, 0], ["O", "8k", 0.2689, 0.3395, 0.3453]], "relaxed_in": "r²SCAN+U (U = 1 eV on Np)", "before_relaxation": {"source": "a guess, made by putting other elements into another crystal's structure, and relaxing or resizing it with learned potentials", "space_group": "P4_2/m", "cell": {"a": 5.368, "c": 9.558}, "sites": [["Na", "2c", 0, 0.5, 0], ["Na", "2e", 0, 0, 0.25], ["Np", "2d", 0, 0.5, 0.5], ["Ge", "2f", 0.5, 0.5, 0.25], ["O", "4j", 0.2012, 0.16, 0], ["O", "8k", 0.2668, 0.3405, 0.3456]]}}, "values": {"formation_energy_eV_per_atom": -2.446, "energy_above_hull_meV_per_atom": 0, "band_gap_eV": 2.57, "gap_is_direct": true, "least_direct_gap_eV": 2.57, "density_g_per_cm3": 5.44, "volume_Å3_per_atom": 13.8, "magnetic_order": "ferromagnetic", "kind_of_order_is_decided_in_this_method": false, "net_moment_μB_per_formula_unit": 1.0, "band_gap_with_spin_orbit_eV": 2.25, "dimensions_of_bonding": 3, "is_polar": false, "nearest_neighbours_Å": {"Ge–O": 1.76, "Np–O": 1.8, "Na–O": 2.13}, "neighbours": {"Na1": "6 O (2 at 2.13 and 4 at 2.66 Å, the nearest two 180° apart)", "Na2": "8 O (4 at 2.50 and 4 at 2.77 Å) [distorted NaO₈ triangular dodecahedron]", "Np": "6 O (2 at 1.80 and 4 at 2.24 Å, the nearest two 180° apart) [NpO₆ octahedron, uneven bonds, angles 83 to 97°]", "Ge": "4 O at 1.76 Å [GeO₄ tetrahedron, angles 106 to 118°]", "O1": "1 Np at 1.80 Å and 3 Na (1 at 2.13 and 2 at 2.77 Å)", "O2": "1 Ge at 1.76 Å, 1 Np at 2.24 Å and 2 Na at 2.50 and 2.66 Å"}, "shortest_distances_of_other_pairs_Å": {"Na–Na": 3.6, "Na–Np": 3.6, "Na–Ge": 3.6, "Np–Ge": 3.6}, "lowest_mixture_of_other_formulas": [{"formula": "Na2NpO4", "space_group": "Pbam", "share_of_atoms": 0.389, "formation_energy_eV_per_atom": -2.627, "structure_is_by_analogy": true}, {"formula": "Na4Ge9O20", "space_group": "I4_1/a", "share_of_atoms": 0.367, "formation_energy_eV_per_atom": -1.984, "structure_is_from": "the Materials Project"}, {"formula": "Na2Np2O7", "space_group": "C2/m", "share_of_atoms": 0.244, "formation_energy_eV_per_atom": -2.768, "structure_is_by_analogy": true}], "energy_above_that_mixture_meV_per_atom": -21}, "notes_on_the_results": {"notes": ["The lowest orders that were compared lie within 1 meV per magnetic atom of each other, so in this method the crystal would order only below about 10 K, if at all, unless other pairs of spins couple more strongly.", "Through its 6 O, Na1 shares edges with 4 Na and 2 Np, and corners with 2 Np and 4 Ge. Through its 8 O, Na2 shares edges with 6 Na and 4 Np, and corners with 4 Ge. Through its 6 O, Np shares edges with 6 Na, and corners with 2 Na and 4 Ge. Through its 4 O, Ge shares corners with 8 Na and 4 Np.", "The relaxed crystal is itself among the listed phases, one built by analogy with a form of Na₂UGeO₆.", "The magnetic order is undecided, since the lowest states are too close to rank with confidence.", "The gap depends on the order: in r²SCAN+U and on the same k-points, another state, with opposed spins and no net moment, has a gap that is 0.06 eV wider.", "Occupations of the f shells' natural orbitals, out of 1 for each spin, with U = 1 eV on Np: Np, majority 1.00, 0.59, 0.27, 0.26, 0.16, 0.14, 0.05 and minority 0.54, 0.22 × 2, 0.13, 0.11, 0.05, 0.00. These 5f orbitals are found without spin–orbit coupling, which would mix them, so the real states are combinations of them.", "The electrons with a U may settle in several states, and this is the lowest that a search found in this cell.", "The band gap is direct, at Γ. Both edges of the gap belong to the majority spin."]}, "run_times": {"relaxation_and_ground_state": ["The learned potential PET-OMat, first guess at the structure, which DFT may not use (20 atoms): 10 s on 4 vCPUs (AMD EPYC).", "r²SCAN+U single point, 8 runs (20 atoms): from 15 s (36 k-points, light settings) to 58 s (36 k-points, spin-polarised, light settings) on 4 vCPUs (Intel Xeon), summing to 4.7 min.", "r²SCAN+U single point, 9 runs (spin-polarised): from 19 s (20 atoms, 150 k-points) to 3.2 min (40 atoms, 72 k-points) on 16 vCPUs (Intel Xeon), summing to 10 min.", "r²SCAN+U search for the lowest filling of the orbitals, 2 runs (20 atoms, 8 k-points, spin-polarised, light settings): 20 to 26 s each on 4 vCPUs (Intel Xeon).", "r²SCAN+U relaxation (20 atoms, 36 k-points, spin-polarised, 6 steps): 52 s on 16 vCPUs (Intel Xeon).", "r²SCAN+U single point with band energies, 3 runs (20 atoms, spin-polarised): from 25 s (36 k-points, bands at 14 k-points) to 47 s (144 k-points, bands at 51 k-points) on 16 vCPUs, summing to 1.7 min.", "r²SCAN+U+SOC single point with band energies, 2 runs (20 atoms, 36 k-points): 92 s (bands at 14 k-points) and 11 min (with a search for the band edges over many further k-points) on 16 vCPUs (Intel Xeon).", "Together these used 7.2 vCPU-hours."]}}